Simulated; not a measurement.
{"formula": "RbCaZnCl5", "space_group": "C2/c", "property": "orbital make-up of the electronic states", "method": {"name": "r²SCAN+rVV10, with Löwdin's projections of the states", "program": "our DFT code", "known_error": "In our tests on 61 crystals, our DFT code and VASP agreed within 0.05 eV on a centre and 1 point on a share nine times in ten, but another choice of orbitals often changes a share by 10 to 60% of itself, and typically moves a centre by 0.1 eV, or by 0.3 for an early metal's d and 0.7 for a metal's p."}, "notes": ["Our DFT code projects the states on free atoms' orbitals, made orthogonal by Löwdin's method, and our own script averages over energy, so counts and shares are approximate.", "A shell's centre is the mean energy of the middle 80% of its filled states, over all its element's atoms, and its marks are the means around their 10% and 90% points. Its count includes its share of the bonds, so a formally empty shell has one too.", "In our tests against measurement (in arXiv:1505.05245 and arXiv:2007.11150), r²SCAN put the d states of Zn and Cd 1.6 to 3.2 eV too high.", "Energies are from the valence-band top, and states are counted down to −17 eV. A shell may have gaps between its marks, so its centre is a mean and needn't be a level. Weight in a distant band can pull a mark far out, and the centre too.", "The shares of the highest filled and the lowest empty state are means over any states that are degenerate with them. Those within 0.3 eV can differ, since a flatter band nearby can outweigh that state.", "The empty d shell of Ca is projected on for the shares, and not for the counts.", "The d shell of Ca is wide enough to take in part of the neighbours' states, so its weight in the filled states can be too high.", "These states are calculated without spin–orbit coupling, which would split Rb 4p.", "The remaining notes are on the crystal's structure and ground state.", "The gap of a halide in r²SCAN+rVV10 is typically 25 to 35% too narrow, by our tests."], "caution": "Some of these results are doubtful; see the notes after them.", "values": {"filled_shells": {"Rb 4p": {"electrons_per_atom": 6.0, "centre_eV": -8.12, "lower_mark_eV": -8.1, "upper_mark_eV": -8.1}, "Zn 3d": {"electrons_per_atom": 10.0, "centre_eV": -4.65, "lower_mark_eV": -4.8, "upper_mark_eV": -3.3}, "Cl 3p": {"electrons_per_atom": 5.7, "centre_eV": -1.0, "lower_mark_eV": -2.7, "upper_mark_eV": -0.3}}, "shares_within_0.3_eV_of_the_valence_band_top_percent": {"Cl 3p": 96, "Zn 3d": 2, "Ca 3d": 1, "the rest": 1}, "shares_within_0.3_eV_of_the_conduction_band_bottom_percent": {"Ca 3d": 11, "Cl 3p": 9, "the rest": 80}, "shares_of_the_highest_filled_state_percent": {"Cl 3p": 96, "Zn 3d": 3, "the rest": 1}, "shares_of_the_lowest_empty_state_percent": {"Ca 3d": 10, "Cl 3p": 6, "the rest": 84}}, "structure": {"cell": {"a": 8.867, "b": 11.939, "c": 9.561, "beta": 113.05}, "sites": [["Rb", "4e", 0, 0.3499, 0.25], ["Ca", "4a", 0, 0, 0], ["Zn", "4e", 0, 0.686, 0.25], ["Cl", "4e", 0, 0.0869, 0.25], ["Cl", "8f", 0.1157, 0.2094, 0.6209], ["Cl", "8f", 0.1808, 0.4244, 0.9357]], "relaxed_in": "r²SCAN+rVV10", "starting_structure": "a calculated one from the Alexandria database"}, "ground_state": {"method": "r²SCAN+rVV10", "program": "our DFT code", "energy_above_hull_meV_per_atom": 17, "magnetic_order": "none"}, "notes_on_the_results": {"notes": ["The highest energy at which Rb 4p holds most of the states is −8.05 eV, and the next band begins 3.25 eV above that.", "The rest of the states lies in shells that aren't named, such as most elements' outer s, or in no orbital, as between the atoms. At the conduction-band bottom it is so large that the named shells are a poor description. Most metals' empty p shells aren't projected on, so their neighbours' counts and shares take in part of that weight."]}, "run_times": {"this_property": ["Our DFT code, r²SCAN+rVV10 single point with density of states, 2 runs (16 atoms, 48 k-points, 567-point k-mesh for the density of states): 57 to 75 s each on 16 vCPUs (Intel Xeon).", "Of these, the runs added for the analysis of the shells (methods run: r²SCAN+rVV10) used 15 vCPU-minutes.", "Of these, the runs added for the analysis of the band edges (methods run: r²SCAN+rVV10) used 20 vCPU-minutes.", "A calculation may also rest on runs that weren't added for it."]}}